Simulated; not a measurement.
{"material": "amorphous SiO₂/largely crystalline HfO₂ with an oxide layer of 75% Dy and 25% Na", "family": "dipole layers between amorphous silica and largely crystalline hafnia", "design": {"dopant": "Na", "codopant": "Dy", "share": 75}, "added_cations_1e14_per_cm2": {"Dy": 5.44, "Na": 1.81}, "method": "Learned potentials made this structure. NEP89 quenched the two films, and PET-MAD relaxed them, and then, with every mass set to 25 u, melted the middle of the stack at 5000 K, held it at 3200 K for 4.5 ps, cooled it to 1400 K in 9 ps and then to 100 K, and relaxed it. r²SCAN in our DFT code at 500 eV (PAW, Γ point, dipole correction) then relaxed it for up to 12 steps, towards 0.12 eV/Å. Atoms tagged 0 stayed where the potentials put them, and those tagged 2 moved as one body. The undoped stacks' and crystalline oxides' values were calculated beforehand in our DFT code, with the same PAW files. A threshold shift is the vacuum step of a blank, which is the same stack with a layer of HfO₂, less this stack's. The learned potential is poor for open 4f shells, so it melted Y in place of Dy, and only the DFT relaxation tells the two apart. There Dy is trivalent, with its 4f electrons held in the core, so their levels are left out of the gap.", "check_against_measurements": "This method missed its check: for six elements, differences between mean shifts were 0.32 V off, where 0.25 was allowed and predicting no change gives 0.44. That supports a large change's direction, and not its size. The other quantities are unchecked. Measured with Dy alone, in other stacks: about −0.25 V from a 1 nm cap, of which an unknown share reached the interface (Van Elshocht et al., Journal of Vacuum Science and Technology B 27, 209, 2009). No measured shift was compared for Na.", "limits": "There is no silicon channel, gate metal or fixed charge, and the layer was put at the interface by hand. The potentials have no explicit long-range electrostatics. PET-MAD's energies favour large dipoles more than r²SCAN's do, so it probably exaggerates differences between layers. The slab's free faces can set its gap. The melt's height is fixed by an assumed volume for each oxide, which the added thickness mostly repeats.", "note": "This is one small glass. Its step scatters from glass to glass by 0.6 to 1.2 V, depending on the layer, so only the mean of many is a prediction. A state's shares are as our DFT code divides it among the atoms, and another division would give other shares.", "caution": "Some of these results are doubtful; see the notes after them.", "zero_of_the_shifts": "The blank only adds HfO₂ to HfO₂, which should shift nothing, yet its vacuum step lies 0.26 ± 0.05 V from that of the stack with no layer, for an unknown cause. So the zero of these shifts is unsure by about that much, and those from the blank were mostly more negative than the measured ones.", "threshold_shift_of_all_cells_V": {"mean": -0.84, "standard_error": 0.089, "cells": 127, "mean_from_the_stack_with_no_layer": -0.579}, "r2SCAN": {"vacuum_step_hafnia_less_silica_eV": 0.009, "slab_gap_eV": 4.08, "highest_filled_state_shares": {"O": 0.94, "Si": 0.01, "Hf": 0.01, "Dy": 0.04, "Na": 0.0}, "lowest_empty_state_shares": {"O": 0.67, "Si": 0.19, "Hf": 0.03, "Dy": 0.08, "Na": 0.03}, "threshold_shift_V": -1.689, "largest_force_left_eV_per_angstrom": 0.099, "dopants": {"Dy": {"effective_coordination_number": 5.01, "oxygen_bond_angstrom": 2.254, "share_of_its_oxygens_on_Si": 0.67, "share_of_its_oxygens_on_Hf": 0.38}, "Na": {"effective_coordination_number": 4.08, "oxygen_bond_angstrom": 2.325, "share_of_its_oxygens_on_Si": 0.75, "share_of_its_oxygens_on_Hf": 0.38}}, "Si_O_Si_bridges": 41, "oxygens_on_one_Si": 14, "O_O_bonds": 0}, "structure_from_the_learned_potentials": {"cell_angstrom": [10.5, 10.5, 29.0], "elements": "O O Si O O Si O Si Si O O O Si O O O O O O O O O O Si O O O O O Si Si O Si Si O O O O Si O O O O Si Si O Si Si Si O O Si Si O Si O O O Si O O O Si O Si O O Si O O O Si O O Hf O O O Hf O Hf O O O O O O Hf O O Hf O O O O O Hf O Hf O Hf O Hf O Hf Hf O Hf Hf Hf O Hf O O Hf O O Hf O Hf O Hf O O O O O O O O Hf Hf O Hf O O O O Hf O Hf O O O O O Dy Dy Dy O O O O Na Na O Dy Dy O O O Dy", "tags": "101110010000011110111100011001100101111000100010100000101101001000011010121221211211122112111121122211222212222121212122112212211112111222211212111111111111111111", "positions_angstrom": [[6.871, 7.904, 11.563], [4.267, 9.809, 8.852], [3.488, 1.606, 11.773], [9.546, 4.697, 16.215], [10.21, 3.604, 13.798], [1.011, 0.326, 6.805], [6.202, 9.382, 6.932], [6.458, 1.139, 12.834], [4.406, 6.244, 7.274], [1.91, 1.123, 5.704], [3.037, 5.492, 7.664], [6.726, 3.792, 5.244], [10.164, 8.204, 6.692], [1.16, 6.516, 9.983], [0.035, 1.762, 11.767], [4.995, 1.26, 12.148], [8.707, 3.746, 11.521], [7.624, 4.59, 7.662], [1.856, 9.505, 10.462], [6.709, 10.039, 13.143], [3.094, 5.472, 11.33], [3.082, 1.257, 10.196], [8.337, 10.475, 7.922], [10.288, 6.881, 9.234], [7.386, 8.302, 8.971], [1.873, 4.002, 9.394], [9.049, 9.458, 11.013], [5.408, 3.419, 7.526], [9.9, 5.67, 8.228], [3.181, 9.712, 13.47], [5.972, 8.619, 12.824], [10.489, 1.35, 7.51], [3.357, 1.663, 6.23], [1.711, 5.127, 10.593], [8.288, 2.269, 6.591], [0.661, 4.415, 11.557], [2.755, 5.222, 13.993], [7.098, 5.128, 15.145], [8.102, 8.292, 10.479], [9.252, 4.658, 5.74], [2.946, 2.609, 7.511], [0.332, 9.541, 6.079], [4.374, 8.927, 12.602], [2.288, 4.052, 7.84], [7.985, 3.82, 6.272], [8.599, 2.178, 9.226], [7.813, 2.77, 10.556], [4.647, 9.438, 7.311], [2.796, 10.274, 9.436], [0.233, 6.815, 6.057], [1.908, 10.267, 8.029], [6.268, 4.406, 8.515], [8.918, 1.454, 7.829], [4.84, 5.424, 5.908], [8.178, 5.599, 16.294], [10.433, 8.205, 8.306], [3.649, 10.087, 14.941], [6.6, 3.734, 9.957], [7.622, 9.087, 7.586], [9.075, 6.96, 10.332], [4.16, 0.255, 6.458], [5.475, 5.844, 8.482], [10.194, 3.276, 12.264], [4.175, 7.852, 7.064], [10.364, 5.351, 6.696], [8.543, 8.26, 6.533], [1.026, 4.237, 6.838], [3.579, 4.666, 12.684], [3.199, 3.116, 12.235], [4.233, 2.712, 5.314], [7.362, 1.576, 11.524], [5.255, 3.833, 5.929], [8.327, 7.168, 16.517], [6.693, 0.63, 23.696], [6.986, 2.319, 19.606], [6.696, 4.129, 23.705], [1.442, 0.628, 23.696], [8.165, 4.033, 19.886], [2.738, 9.37, 23.327], [0.524, 9.609, 17.895], [6.924, 5.787, 19.581], [9.463, 2.377, 21.936], [5.651, 9.352, 18.132], [0.349, 2.35, 18.149], [5.581, 0.666, 20.112], [9.135, 7.629, 23.748], [6.741, 5.876, 21.744], [4.21, 4.175, 18.323], [5.749, 2.107, 17.969], [6.738, 9.379, 21.738], [1.604, 5.87, 19.598], [2.837, 7.632, 19.784], [2.809, 4.136, 19.893], [5.656, 7.633, 20.104], [6.742, 2.386, 21.742], [7.648, 4.883, 17.686], [9.572, 3.99, 18.372], [1.49, 5.874, 21.744], [2.74, 2.373, 23.33], [6.694, 7.63, 23.697], [7.085, 9.213, 19.55], [2.93, 5.772, 18.039], [7.989, 9.376, 23.322], [4.21, 9.372, 21.936], [0.076, 0.627, 22.222], [7.99, 2.375, 23.326], [0.568, 7.405, 16.265], [7.99, 5.876, 23.329], [2.739, 5.871, 23.331], [0.075, 7.626, 22.223], [3.883, 7.623, 23.754], [4.328, 0.622, 18.543], [3.888, 4.122, 23.756], [4.807, 4.059, 16.339], [5.324, 7.624, 22.226], [0.324, 7.808, 19.941], [4.212, 5.874, 21.943], [9.585, 0.646, 18.474], [1.442, 7.623, 23.699], [0.079, 4.127, 22.226], [5.461, 5.967, 18.199], [1.716, 9.388, 19.634], [9.134, 0.624, 23.747], [9.461, 9.378, 21.93], [5.569, 4.022, 19.964], [3.882, 0.618, 23.749], [1.492, 2.383, 21.743], [8.479, 9.51, 17.922], [8.336, 2.241, 17.85], [8.116, 0.593, 19.877], [4.284, 7.611, 18.352], [5.329, 4.126, 22.23], [2.874, 0.616, 19.973], [1.769, 2.398, 19.646], [0.337, 4.052, 20.086], [4.215, 2.376, 21.942], [1.488, 9.374, 21.74], [9.138, 4.124, 23.75], [5.324, 0.624, 22.224], [8.112, 7.41, 19.326], [9.818, 7.794, 17.859], [1.445, 4.126, 23.704], [0.324, 0.586, 20.091], [9.462, 5.876, 21.94], [6.683, 1.955, 14.189], [6.174, 7.495, 13.97], [2.173, 8.863, 16.066], [6.679, 2.984, 16.102], [7.492, 5.816, 12.962], [2.6, 0.547, 12.639], [3.96, 7.557, 16.32], [10.446, 5.848, 18.386], [3.118, 9.496, 18.023], [0.814, 2.06, 9.673], [6.78, 8.837, 16.025], [9.312, 6.408, 13.584], [0.4, 5.559, 14.633], [4.716, 5.868, 15.131], [3.208, 2.318, 18.132], [1.736, 8.934, 13.616], [5.132, 4.947, 13.034], [0.457, 10.052, 11.971]]}, "structure_after_r2SCAN": {"cell_angstrom": [10.5, 10.5, 29.0], "elements": "O O Si O O Si O Si Si O O O Si O O O O O O O O O O Si O O O O O Si Si O Si Si O O O O Si O O O O Si Si O Si Si Si O O Si Si O Si O O O Si O O O Si O Si O O Si O O O Si O O Hf O O O Hf O Hf O O O O O O Hf O O Hf O O O O O Hf O Hf O Hf O Hf O Hf Hf O Hf Hf Hf O Hf O O Hf O O Hf O Hf O Hf O O O O O O O O Hf Hf O Hf O O O O Hf O Hf O O O O O Dy Dy Dy O O O O Na Na O Dy Dy O O O Dy", "tags": "101110010000011110111100011001100101111000100010100000101101001000011010121221211211122112111121122211222212222121212122112212211112111222211212111111111111111111", "positions_angstrom": [[6.818, 7.715, 11.456], [4.267, 9.809, 8.852], [3.457, 1.489, 11.712], [9.488, 4.304, 15.929], [10.375, 3.212, 13.731], [1.011, 0.326, 6.805], [6.202, 9.382, 6.932], [6.439, 0.922, 12.642], [4.406, 6.244, 7.274], [1.91, 1.123, 5.704], [3.037, 5.492, 7.664], [6.726, 3.792, 5.244], [10.164, 8.204, 6.692], [1.14, 6.494, 10.0], [0.044, 1.64, 11.552], [4.962, 1.094, 12.012], [8.67, 3.592, 11.569], [7.624, 4.59, 7.662], [1.859, 9.386, 10.413], [6.661, 9.831, 12.958], [3.072, 5.381, 11.253], [3.026, 1.192, 10.142], [8.337, 10.475, 7.922], [10.288, 6.881, 9.234], [7.386, 8.302, 8.971], [1.825, 3.979, 9.368], [9.015, 9.349, 11.036], [5.408, 3.419, 7.526], [9.9, 5.67, 8.228], [3.163, 9.551, 13.352], [5.905, 8.412, 12.708], [10.489, 1.35, 7.51], [3.357, 1.663, 6.23], [1.656, 5.078, 10.58], [8.288, 2.269, 6.591], [0.602, 4.347, 11.531], [2.782, 5.048, 13.877], [7.04, 4.791, 14.846], [8.072, 8.204, 10.47], [9.252, 4.658, 5.74], [2.946, 2.609, 7.511], [0.332, 9.541, 6.079], [4.321, 8.756, 12.45], [2.288, 4.052, 7.84], [7.985, 3.82, 6.272], [8.599, 2.178, 9.226], [7.781, 2.698, 10.536], [4.647, 9.438, 7.311], [2.782, 10.208, 9.425], [0.233, 6.815, 6.057], [1.908, 10.267, 8.029], [6.268, 4.406, 8.515], [8.918, 1.454, 7.829], [4.84, 5.424, 5.908], [8.14, 5.222, 15.975], [10.433, 8.205, 8.306], [3.641, 9.859, 14.827], [6.608, 3.732, 9.957], [7.622, 9.087, 7.586], [9.052, 6.892, 10.294], [4.16, 0.255, 6.458], [5.475, 5.844, 8.482], [10.214, 3.097, 12.185], [4.175, 7.852, 7.064], [10.364, 5.351, 6.696], [8.543, 8.26, 6.533], [1.026, 4.237, 6.838], [3.585, 4.529, 12.56], [3.164, 2.996, 12.124], [4.233, 2.712, 5.314], [7.299, 1.403, 11.327], [5.255, 3.833, 5.929], [8.272, 6.781, 16.224], [6.585, 0.189, 23.322], [6.9, 1.901, 19.268], [6.588, 3.689, 23.332], [1.334, 0.187, 23.323], [8.064, 3.62, 19.533], [2.63, 8.93, 22.954], [0.436, 9.22, 17.529], [6.812, 5.376, 19.197], [9.356, 1.937, 21.563], [5.563, 8.939, 17.773], [0.253, 1.926, 17.772], [5.494, 0.22, 19.743], [9.027, 7.189, 23.375], [6.634, 5.436, 21.37], [4.108, 3.741, 17.969], [5.651, 1.701, 17.646], [6.63, 8.939, 21.365], [1.525, 5.434, 19.244], [2.721, 7.199, 19.446], [2.712, 3.707, 19.538], [5.546, 7.192, 19.725], [6.634, 1.945, 21.368], [7.565, 4.477, 17.341], [9.488, 3.573, 18.028], [1.382, 5.433, 21.37], [2.632, 1.933, 22.956], [6.586, 7.19, 23.324], [6.976, 8.806, 19.201], [2.848, 5.347, 17.683], [7.882, 8.936, 22.949], [4.102, 8.932, 21.563], [-0.032, 0.187, 21.849], [7.883, 1.935, 22.953], [0.522, 7.0, 15.999], [7.882, 5.436, 22.955], [2.631, 5.431, 22.958], [-0.033, 7.186, 21.849], [3.776, 7.183, 23.38], [4.235, 0.211, 18.186], [3.78, 3.681, 23.382], [4.722, 3.627, 16.012], [5.216, 7.183, 21.852], [0.21, 7.414, 19.568], [4.105, 5.433, 21.57], [9.484, 0.239, 18.117], [1.334, 7.183, 23.325], [-0.029, 3.686, 21.853], [5.383, 5.589, 17.732], [1.62, 8.984, 19.293], [9.027, 0.183, 23.374], [9.354, 8.937, 21.557], [5.469, 3.632, 19.583], [3.775, 0.178, 23.376], [1.385, 1.943, 21.369], [8.38, 9.098, 17.584], [8.233, 1.838, 17.506], [8.029, 0.181, 19.524], [4.172, 7.208, 18.023], [5.221, 3.685, 21.857], [2.788, 0.21, 19.621], [1.668, 1.972, 19.276], [0.245, 3.608, 19.718], [4.107, 1.936, 21.569], [1.38, 8.934, 21.366], [9.03, 3.684, 23.376], [5.216, 0.183, 21.85], [8.005, 6.996, 18.993], [9.736, 7.395, 17.572], [1.338, 3.686, 23.331], [0.229, 0.163, 19.72], [9.355, 5.436, 21.566], [6.754, 1.722, 13.965], [6.129, 7.294, 13.843], [2.053, 8.533, 15.801], [6.642, 2.651, 15.877], [7.432, 5.615, 12.772], [2.589, 0.425, 12.58], [3.796, 7.225, 16.015], [10.356, 5.432, 18.071], [3.027, 9.077, 17.731], [0.882, 2.0, 9.572], [6.8, 8.506, 15.805], [9.3, 6.021, 13.447], [0.444, 5.231, 14.479], [4.739, 5.554, 15.021], [3.106, 1.904, 17.769], [1.696, 8.798, 13.454], [5.146, 4.762, 12.842], [0.444, 9.961, 11.901]]}, "notes_on_the_results": {"known_limit": "Where our DFT code holds a lanthanide's 4f shell in the core, it uses pslibrary's PAW files with an added f projector. That projector was set by agreement with VASP, so a repeat in VASP isn't wholly independent. "}, "run_times": ["melt and quench of 2 cells with the learned potential PET-MAD, 64 runs (162 atoms): 2,286 to 7,151 s each on 4 vCPUs (AMD EPYC, Intel Xeon).", "r²SCAN relaxation in our DFT code, 127 runs (162 atoms): 120 to 1,140 s each on 16 vCPUs (AMD EPYC, Intel Xeon).", "HSE06 single point in our DFT code, 4 runs (162 atoms): 818 to 1,476 s each on 16 vCPUs (Intel Xeon)."]}